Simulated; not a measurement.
{"formula": "PbV2O6", "space_group": "C2/m", "property": "one free layer's structure and bands, and the energy to peel it off the crystal", "method": {"name": "r²SCAN+rVV10, with HSE06 for the gap that is marked so", "program": "dft", "known_error": "In our tests its exfoliation energies lay within the wide scatter of measurements for three crystals and 35% under the one measurement for a fourth, the gaps of 11 monolayers were on average a fifth narrower than tunnelling spectra give on a substrate (which itself narrows them), and the ionisation energies of three dichalcogenides were within 0.15 eV of the usual values on a substrate, so that with the narrow gaps their affinities came out 0.4 to 0.6 eV too large, while wide-gap BN's ionisation energy was 1.5 eV too small. Those tests were all without HSE06."}, "notes": ["Here k is in the reciprocal vectors of the layer's cell.", "The layer's other figures leave out spin–orbit coupling.", "The layer was relaxed with about 14 Å of vacuum between its images, keeping its symmetry, and wasn't tested for distortions or unstable vibrations. Its cell is converged to about 0.3% by its stress, with any steps made between relaxations in fixed cells.", "The space group and the ground state are the bulk crystal's, as are the sizes of the errors in the later notes, though their warnings about the method hold for the layer too.", "The remaining notes are on the crystal's structure and ground state.", "In our tests on thirteen oxides of pentavalent V, the gap in r²SCAN was from 13% narrower than the measured one to 30% wider, and more often wider."], "caution": "Some of these results are doubtful; see the notes after them.", "values": {"exfoliation_energy_meV_per_Å2": 49.2, "exfoliation_energy_meV_per_atom": 77, "exfoliation_energy_without_relaxing_the_layer_meV_per_Å2": 67.9, "layer_band_gap_eV": 2.56, "layer_gap_is_direct": null, "layer_least_direct_gap_eV": 2.58, "layer_least_direct_gap_at": "a point near k = (0.44, −0.22)", "layer_band_gap_hse06_eV": 3.56, "layer_band_gap_with_spin_orbit_eV": 2.52, "layer_ionisation_energy_eV": 7.75, "layer_electron_affinity_eV": 5.19, "layer_magnetic_order": "none", "layer_thickness_between_outermost_nuclei_Å": 8.71, "layer_strain_when_freed_percent": {"least": -3.5, "greatest": 0.7}, "layer_spacing_in_the_crystal_Å": 8.72, "shortest_contact_between_layers_Å": 2.8}, "structure": {"free_layer": {"layer_group_in_its_standard_setting": "c2/m11", "cell": {"a": 3.682, "b": 7.692, "gamma": 103.85}, "columns": ["element", "x", "y", "height_Å"], "atoms": [["Pb", 0.1828, 0.3655, -2.612], ["Pb", 0.8172, 0.6345, 2.612], ["V", 0.4702, 0.9404, -2.942], ["V", 0.87, 0.74, -1.002], ["V", 0.13, 0.26, 1.002], ["V", 0.5298, 0.0596, 2.942], ["O", 0.4233, 0.8465, -4.356], ["O", 0.5856, 0.1711, -3.102], ["O", 0.9587, 0.9174, -2.421], ["O", 0.3886, 0.7771, -1.405], ["O", 0.7605, 0.521, -1.306], ["O", 0.1091, 0.2181, -0.618], ["O", 0.891, 0.7819, 0.618], ["O", 0.2395, 0.479, 1.306], ["O", 0.6114, 0.2229, 1.405], ["O", 0.0413, 0.0826, 2.421], ["O", 0.4144, 0.8289, 3.102], ["O", 0.5767, 0.1535, 4.356]], "relaxed_in": "r²SCAN+rVV10"}, "bulk_crystal": {"cell": {"a": 15.473, "b": 3.656, "c": 9.349, "beta": 111.14}, "sites": [["Pb", "4i", 0.1243, 0, 0.2201], ["V", "4i", 0.1645, 0, 0.6324], ["V", "4i", 0.3951, 0, 0.1535], ["O", "4i", 0.0934, 0, 0.4548], ["O", "4i", 0.11, 0, 0.7928], ["O", "4i", 0.2735, 0, 0.6346], ["O", "4i", 0.3332, 0, 0.3058], ["O", "4i", 0.3325, 0, 0.9712], ["O", "4i", 0.4933, 0, 0.83]], "relaxed_in": "r²SCAN+rVV10", "starting_structure": "a calculated one from the Materials Project"}}, "ground_state": {"method": "r²SCAN+rVV10", "program": "dft", "energy_above_hull_meV_per_atom": 12, "magnetic_order": "none"}, "notes_on_the_results": {"notes": ["The layer's gap comes out indirect, with its valence top at a point near k = (0.44, −0.22) and its conduction bottom at a point near k = (0.4, 0.3), but by under 0.1 eV, too little for the method to settle.", "In HSE06, by the DFT code, at the same positions and without spin–orbit coupling, the layer's gap is 3.56 eV, direct or nearly so. The crystal's gap in HSE06 is 3.36 eV.", "In the DFT code's r²SCAN+rVV10, the layer's gap is 2.52 eV with spin–orbit coupling and 2.56 eV without.", "The shortest contact between the crystal's layers is Pb–O, which may be partly a chemical bond, unlike those in the van der Waals crystals of our tests.", "The longer bonds between the layers would make the crystal count as three-dimensional if all were about 0.1 Å shorter, so calling it layered says little about how firmly the layers hold.", "The remaining notes are on the crystal's structure and ground state.", "The crystal lies 12 meV per atom above another structure of this formula, one built by analogy with a form of PbNb₂O₆, in space group R-3."]}, "run_times": {"this_property": ["r²SCAN+rVV10 single point, 12 runs (18 atoms, 84 k-points): 11 to 34 s each on 16 vCPUs (Intel Xeon), summing to 3.7 min.", "r²SCAN+rVV10 single point, 3 runs (18 atoms, cell with vacuum): from 45 s (20 k-points) to 63 s (21 k-points) on 4 vCPUs, summing to 2.8 min.", "r²SCAN+rVV10 relaxation in a fixed cell, 5 runs (18 atoms, 21 k-points, cell with vacuum): from 81 s (5 steps) to 2.5 min (10 steps) on 16 vCPUs (Intel Xeon), summing to 9.0 min.", "r²SCAN+rVV10 single point with band energies, 4 runs (18 atoms, 18 k-points, cell with vacuum): from 16 s (bands at 19 k-points) to 65 s (bands at 55 k-points) on 16 vCPUs, summing to 1.9 min.", "HSE06 single point with band energies (18 atoms, 20 k-points, bands at 3 k-points, cell with vacuum): 88 s on 32 vCPUs (AMD EPYC).", "HSE06 single point with band energies (18 atoms, 60 k-points, bands at 5 k-points): 1.7 min on 16 vCPUs (AMD EPYC).", "r²SCAN+rVV10+SOC single point with band energies (18 atoms, 20 k-points, bands at 12 k-points, cell with vacuum): 2.4 min on 16 vCPUs (Intel Xeon).", "Together these used 6.0 vCPU-hours."]}}